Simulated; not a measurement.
{"formula": "Sc2Rh4GaSn", "space_group": "R-3m", "property": "Mössbauer parameters", "of": {"nucleus": "119Sn"}, "method": {"name": "r²SCAN", "program": "dft", "known_error": "In our tests its isomer shifts missed 27 measured ones by 0.12 mm/s on average, and its splittings were typically a quarter off, and too large for tin(II)."}, "notes": ["The parameters are for atoms at rest. Velocities are for the γ ray of 23.87 keV. The splitting has the sign of eQVzz, for the excited level's tabulated quadrupole moment Q of −132 mb (Stone, IAEA, INDC(NDS)-0833, 2021).", "The hyperfine field rests on the calculated magnetic order, leaves out its orbital and dipolar parts, and isn't given as a value. At Sb in Pd₂MnSb it was 15% too large (Phys. Rev. C 13, OSTI 7362589).", "The isomer shift is against CaSnO₃ or SnO₂, from the density at the nucleus by a straight line that is fitted to the measured shifts of 27 sites. How well it ranks similar crystals hasn't been tested.", "Spin–orbit coupling is left out, which can move the gradients at and beside Sn. In our tests it moved some heavy elements' by next to nothing, and Bi's in Bi₂Se₃ by over half.", "The gradients are those of the magnetic state, whose order, uneven filling of the orbitals or slight distortion can give a site a gradient or an asymmetry that the structure's symmetry forbids."], "caution": "The crystal's structure or ground state is in some doubt; see the notes after the results.", "structure": {"cell": {"a": 4.452, "c": 21.837}, "sites": [["Sc", "6c", 0, 0, 0.2523], ["Rh", "6c", 0, 0, 0.1226], ["Rh", "6c", 0, 0, 0.3732], ["Ga", "3a", 0, 0, 0], ["Sn", "3b", 0, 0, 0.5]], "relaxed_in": "r²SCAN", "starting_structure": "a calculated one from the Alexandria database"}, "values": {"sites": {"Sn": {"isomer_shift_mm_per_s": 1.34, "quadrupole_splitting_mm_per_s": -0.1, "Vzz_1e21_V_per_m2": 1.18, "asymmetry": 0, "Vzz_axis": "along c (towards a neighbouring Rh)", "contact_hyperfine_field_T": null}}}, "ground_state": {"method": "r²SCAN", "program": "dft", "energy_above_hull_meV_per_atom": 26, "magnetic_order": "ferromagnetic", "kind_of_order_is_decided_in_this_method": false}, "notes_on_the_results": {"notes": ["At Sn the calculation gives a contact hyperfine field of +2.0 T, counted as positive along the crystal's net spin moment.", "By Löwdin's projections, Sn's valence shell holds 1.30 s and 2.94 p electrons, of which the p orbital along the axis of Vzz holds 0.97 electrons, and the two across it 0.99 each on average. These counts move charge from anions to cations, so they compare only between sites with like neighbours, and to about 0.03 electron. In our tests an imbalance of under 0.2 electron followed the gradient poorly. In a few test crystals an s electron was worth about +3.6 mm/s of shift, and a p electron −0.4.", "The remaining notes are on the crystal's structure and ground state.", "DFT often gives a metal weak moments that the real one lacks, so this one's may not be real."]}, "run_times": {"this_property": ["r²SCAN single point with electric field gradients, 2 runs (8 atoms, spin-polarised): 37 s (1,372 k-points) and 62 s (2,916 k-points) on 16 vCPUs (AMD EPYC).", "r²SCAN single point (8 atoms, 864 k-points, spin-polarised): 28 s on 16 vCPUs (AMD EPYC).", "Together these used 34 vCPU-minutes."]}}